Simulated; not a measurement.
{"material": "amorphous Ta₆₃Hf₃₇ oxide", "family": "amorphous high-κ oxides", "design": {"base": "Ta", "second": "Hf", "second_percent": 37, "third": null, "third_percent": 0, "fourth": null, "fourth_percent": 0, "nitrogen": 0}, "nominal_atomic_percent": {"Hf": 11.16, "O": 69.83, "Ta": 19.0}, "method": "One cell of this glass, which learned potentials quenched from the melt and DFT then relaxed. One cell's values scatter about the glass's. Springs kept the hot anions from pairing. So fast a quench leaves more disorder than a real glass has, and the composition may really crystallise or unmix. VASP then calculated the cells in r²SCAN+rVV10 at one k-point, without spin. A cell counts as relaxed if no force is over 0.15 eV/Å. A learned potential proposes how the ions follow a strain or a field, and directions in which it slides are pinned. That can leave one cell's modulus a fifth too high. The moduli are Voigt's averages, an upper bound. Neighbours are counted within 1.32 times the cation's usual distance to its three nearest anions, and their means are over the cations. The mean bond length averages each kind of bond's median. The formation energy is from the elements' crystals and molecules, whose runs had their own cutoff and k-meshes, with no correction. The electrons' responses are plain r²SCAN's. The spectrum is of independent electrons on a finer mesh, with the empty bands raised by HSE06's shift. Tauc's line is fitted where α is 30,000 to 200,000 per cm, and no gap is given where it ends well below the cells' lowest transitions. The index is at 633 nm, from ε∞ in a finite field, with that spectrum's dispersion.", "check_against_measurements": {"summary": "Against measurements on dense films and bulk glasses of oxides and oxynitrides, this method's mean error, and its root-mean-square error in a change, were: density 1% low and 5% (45 cases); Young's modulus 18% low and 21% (29 cases); index 1% high and 3% (34 cases); dielectric constant κ 3% low and 37% (76 cases); Tauc gap 13% low and 23% (31 cases, and 1 with no value). Over amorphous materials of all sorts, they were 1% high and 2% for 50 bond lengths, and 1% high and 13% for 53 coordination numbers. No formation energy or thermal conductivity was compared.", "properties": {"density": {"bar": "met", "least_change_taken_as_resolved": "12%"}, "Young's modulus": {"bar": "missed, with an error in a change of 21% (23% among films), against a bar of 11% and 64% for predicting no change", "least_change_taken_as_resolved": "26%"}, "refractive index": {"bar": "missed, with an error in a change of 4.1% among films, against a bar of 3.5% and 19% for predicting no change", "least_change_taken_as_resolved": "7%"}, "dielectric constant κ": {"bar": "missed, with an error in a change of 37% (45% among films), against a bar of 15% and 90% for predicting no change", "least_change_taken_as_resolved": "57%"}, "Tauc gap": {"bar": "missed, with an error in a change of 23%, against a bar of 9% and 39% for predicting no change", "least_change_taken_as_resolved": "26%"}, "mean bond length": {"bar": "missed, with an error in a change of 2.7% among films, against a bar of 2% and 22% for predicting no change", "least_change_taken_as_resolved": "4%"}, "mean coordination number": {"bar": "missed, with an error in a change of 13% (15% among films), against a bar of 10% and 69% for predicting no change", "least_change_taken_as_resolved": "17%"}}}, "atoms_in_the_cell": {"Hf": 11, "O": 72, "Ta": 20}, "density_g_per_cm3": 7.929, "youngs_modulus_gpa": 106.222, "mean_coordination": 6.0, "mean_bond_length_angstrom": 2.033, "formation_energy_ev_per_atom": -3.229, "static_dielectric_constant": 16.48, "refractive_index": 2.067, "tauc_gap_ev": 4.741, "bulk_modulus_gpa": 87.216, "shear_modulus_gpa": 40.949, "electronic_dielectric_constant": 4.115, "hse06_gap_between_levels_at_gamma_ev": 4.619, "failures": [], "structure_from_the_learned_potential": {"cubic_cell_side_angstrom": 11.288, "positions_angstrom": {"Hf": [[7.662, 9.402, 9.984], [9.989, 6.992, 11.231], [6.055, 11.176, 3.916], [1.512, 0.793, 9.039], [4.104, 5.677, 2.379], [1.318, 8.53, 2.348], [1.986, 2.716, 0.809], [7.696, 9.986, 6.833], [3.758, 11.147, 1.313], [9.506, 1.038, 8.498], [8.725, 2.068, 5.16]], "O": [[6.883, 4.146, 10.541], [10.757, 0.507, 10.154], [5.531, 7.218, 2.675], [7.991, 5.129, 8.084], [0.146, 1.984, 1.699], [9.783, 5.167, 10.167], [2.173, 0.713, 4.378], [4.097, 4.18, 3.776], [2.818, 9.799, 2.291], [7.584, 1.296, 3.63], [5.714, 6.568, 8.855], [8.737, 10.477, 8.568], [4.756, 1.376, 4.511], [6.138, 10.138, 8.486], [6.844, 11.115, 10.71], [2.335, 1.004, 7.103], [5.526, 11.045, 2.085], [3.983, 6.625, 4.455], [11.285, 1.153, 7.586], [5.78, 5.297, 1.196], [11.063, 6.716, 6.115], [6.494, 8.285, 6.341], [9.32, 3.037, 3.087], [0.152, 10.044, 1.537], [7.74, 10.111, 4.484], [5.323, 1.556, 8.271], [3.381, 11.168, 9.115], [7.815, 8.549, 2.086], [3.604, 5.519, 7.505], [4.68, 1.645, 10.991], [3.711, 6.467, 11.236], [6.58, 7.903, 10.963], [7.932, 2.216, 8.771], [9.32, 8.751, 10.816], [4.602, 4.178, 9.775], [0.511, 4.604, 7.771], [2.038, 5.242, 5.473], [8.791, 0.626, 6.529], [9.981, 3.587, 5.795], [1.43, 2.712, 9.995], [11.163, 4.812, 3.921], [1.832, 0.651, 0.203], [6.946, 2.797, 6.032], [7.933, 8.085, 8.307], [0.13, 7.122, 1.274], [0.906, 4.538, 0.424], [10.257, 3.014, 9.179], [1.469, 8.254, 4.349], [8.502, 6.165, 1.07], [2.168, 5.244, 9.727], [0.348, 6.597, 10.077], [0.516, 10.174, 6.021], [3.301, 7.876, 8.929], [10.46, 8.481, 3.557], [8.875, 2.91, 0.194], [5.151, 9.335, 4.367], [5.778, 5.924, 6.053], [7.567, 7.12, 4.298], [3.356, 1.681, 2.226], [2.366, 6.613, 2.089], [9.215, 0.451, 1.349], [1.19, 10.061, 9.176], [10.673, 1.326, 4.569], [1.762, 3.366, 2.832], [6.506, 2.596, 1.445], [1.242, 2.856, 5.192], [3.966, 3.132, 6.023], [3.643, 3.988, 1.023], [4.32, 10.055, 10.95], [9.319, 8.855, 5.838], [1.966, 8.43, 0.096], [6.189, 0.081, 6.122]], "Ta": [[5.456, 1.829, 6.422], [5.637, 7.61, 4.68], [11.032, 0.324, 0.728], [0.962, 0.75, 5.87], [5.314, 3.432, 0.148], [11.265, 2.994, 3.555], [6.857, 6.974, 1.211], [5.302, 0.143, 9.628], [6.959, 6.639, 7.573], [8.561, 8.602, 3.785], [3.874, 5.091, 5.733], [3.938, 5.874, 9.363], [3.091, 2.383, 4.028], [0.2, 4.86, 5.899], [0.3, 4.389, 9.637], [1.749, 6.361, 0.162], [8.305, 2.104, 1.731], [2.749, 9.322, 9.887], [11.219, 8.475, 5.381], [8.419, 3.846, 9.58]]}}, "structure_relaxed_by_dft": {"cubic_cell_side_angstrom": 11.214, "positions_angstrom": {"Hf": [[7.643, 9.37, 9.942], [9.922, 6.984, 11.123], [5.995, 11.075, 3.887], [1.514, 0.794, 8.958], [4.082, 5.673, 2.348], [1.293, 8.436, 2.415], [1.983, 2.687, 0.783], [7.661, 9.938, 6.791], [3.705, 11.04, 1.301], [9.453, 1.042, 8.428], [8.627, 2.085, 5.112]], "O": [[6.824, 4.157, 10.474], [10.694, 0.498, 10.06], [5.508, 7.216, 2.646], [7.976, 5.056, 7.989], [0.146, 1.959, 1.664], [9.71, 5.147, 10.093], [2.132, 0.726, 4.31], [4.102, 4.156, 3.732], [2.792, 9.701, 2.325], [7.52, 1.272, 3.592], [5.718, 6.494, 8.801], [8.717, 10.4, 8.505], [4.71, 1.355, 4.457], [6.127, 10.079, 8.437], [6.827, 11.086, 10.663], [2.358, 0.995, 7.029], [5.485, 10.943, 2.05], [3.952, 6.592, 4.388], [0.015, 1.208, 7.517], [5.768, 5.249, 1.219], [10.961, 6.644, 6.167], [6.494, 8.232, 6.309], [9.22, 3.034, 3.053], [0.162, 9.959, 1.577], [7.694, 10.045, 4.46], [5.266, 1.553, 8.225], [3.355, 11.08, 9.045], [7.804, 8.508, 2.078], [3.583, 5.448, 7.462], [4.611, 1.632, 10.921], [3.719, 6.439, 11.201], [6.547, 7.865, 10.878], [7.846, 2.17, 8.734], [9.327, 8.791, 10.776], [4.539, 4.114, 9.696], [0.573, 4.532, 7.725], [2.009, 5.25, 5.4], [8.73, 0.636, 6.474], [9.865, 3.587, 5.791], [1.445, 2.689, 9.927], [11.055, 4.804, 3.887], [1.82, 0.596, 0.185], [6.856, 2.792, 5.982], [7.921, 8.003, 8.312], [0.107, 7.082, 1.264], [0.874, 4.503, 0.432], [10.187, 2.991, 9.114], [1.518, 8.147, 4.417], [8.482, 6.122, 1.059], [2.168, 5.222, 9.699], [0.349, 6.568, 9.972], [0.511, 10.128, 6.018], [3.284, 7.799, 8.829], [10.468, 8.418, 3.584], [8.801, 2.881, 0.179], [5.055, 9.285, 4.378], [5.717, 5.902, 6.007], [7.536, 7.054, 4.27], [3.328, 1.665, 2.179], [2.325, 6.575, 2.099], [9.142, 0.403, 1.334], [1.168, 9.981, 9.054], [10.578, 1.338, 4.526], [1.752, 3.365, 2.802], [6.431, 2.547, 1.436], [1.202, 2.87, 5.159], [3.875, 3.103, 5.948], [3.6, 3.993, 1.024], [4.294, 9.963, 10.865], [9.268, 8.781, 5.811], [1.956, 8.379, 0.095], [6.129, 0.071, 6.087]], "Ta": [[5.369, 1.807, 6.373], [5.609, 7.568, 4.645], [10.958, 0.281, 0.712], [0.947, 0.766, 5.817], [5.271, 3.431, 0.152], [11.163, 2.993, 3.495], [6.84, 6.938, 1.202], [5.268, 0.157, 9.583], [6.966, 6.592, 7.507], [8.55, 8.541, 3.785], [3.837, 5.064, 5.669], [3.941, 5.842, 9.294], [3.059, 2.391, 3.982], [0.188, 4.806, 5.88], [0.303, 4.368, 9.593], [1.738, 6.338, 0.166], [8.225, 2.052, 1.711], [2.721, 9.245, 9.791], [11.193, 8.397, 5.428], [8.356, 3.812, 9.511]]}}, "run_times": ["melt and quench on the learned potential PET-MAD-S 1.6 (with VASP's single points, to correct its pressure), 5 runs (96 to 103 atoms): 3,017 to 7,471 s each on 4 vCPUs (AMD EPYC, Intel Xeon).", "r²SCAN+rVV10 relaxation in VASP, 6 runs (96 to 103 atoms): 338 to 2,321 s each on 16 vCPUs (AMD EPYC, Intel Xeon).", "r²SCAN response to a field in VASP, 4 runs (96 to 103 atoms): 864 to 2,999 s each on 16 vCPUs (AMD EPYC, Intel Xeon).", "r²SCAN+rVV10 force constants in VASP, 4 runs (96 to 103 atoms): 497 to 712 s each on 16 vCPUs (AMD EPYC, Intel Xeon).", "r²SCAN+rVV10 elastic constants in VASP, 6 runs (96 to 103 atoms): 759 to 1,683 s each on 16 vCPUs (AMD EPYC, Intel Xeon).", "HSE06 levels in VASP, 4 runs (96 to 103 atoms): 157 to 416 s each on 16 vCPUs (AMD EPYC, Intel Xeon).", "r²SCAN optical spectrum in VASP, 4 runs (96 to 103 atoms): 509 to 1,037 s each on 16 vCPUs (AMD EPYC, Intel Xeon).", "melt and quench on the learned potential PET-MAD-S 1.6 (103 atoms): 3,947 s on 4 vCPUs (Intel Xeon)."]}